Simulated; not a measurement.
{"film": "amorphous InGaZnO₄ of low density (5.24 g/cm³)", "defect": "one added H", "method": "Plane-wave PAW DFT in VASP 6.6.1, with the potentials In_d, Ga_d_GW, Zn, O and H, at 450 eV, in a periodic amorphous cell of about 72 metal atoms, made self-consistent at the one k-point (¼, ¼, ¼). Each run begins with a rough one in PBEsol, which in a charged cell gives a BRMIX warning, as it starts from neutral atoms. Every run is a single point at a structure that r²SCAN relaxed in our DFT code, in a cell that a learned potential had quenched. A defect's structure is a minimum from a search about one site. It needn't be the lowest there, nor its charge the stable one. The cell has one defect for about 100 O, and a uniform background cancels any charge. Its O are matched to the perfect film's by the least movement, which also names any vacant site, and a distance from the defect is from the nearest of that site and its H. r²SCAN and LAK are meta-GGAs, and HSE06 is a screened hybrid. A quadrupole coupling, as NMR sees it, is C_Q = eQV_zz/h, where V_zz is the largest principal value in size of the electric field gradient at the nucleus, with the atoms at rest and no spin. η is that tensor's asymmetry, from 0 to 1, and near 1 the sign of C_Q means little. Q is 2.85783 for ²H, −25.58 for ¹⁷O, 772 for ¹¹⁵In, 107 for ⁷¹Ga and 122 for ⁶⁷Zn, in mb (Pyykkö, Mol. Phys. 116, 1328, 2018), the last good to 8%. The cores are frozen, so their polarisation is left out. The atoms described are any H, any hydroxyl's O, the nearest metal to any H on metal and, where electrons are trapped, the nearby metal or pair of metals whose spheres gain most s electrons in r²SCAN. Beside an H, those must also match the metals that hold the electrons in our DFT code. If that leaves no O or no metal, the most changed one is added, which is that within 4 Å whose 1s level the defect moves most, up or down. In, Ga and Zn count as bonded to O within 2.65, 2.35 and 2.5 Å, and to H within 2.45, 2.2 and 2.25, and H to O within 1.3.", "film's_making": "The film is modelled by 8 cubic, periodic and stoichiometric cells of 168 atoms, with no surface and no hydrogen of their own. A learned potential cooled each from a melt, at 10 K/ps from 1,900 to 700 K, in a swollen box that it then released, which left it less dense, with wider voids. r²SCAN relaxed the cells to zero pressure, though a cube keeps a shear stress of about 1 GPa, and aged them: it put a vacancy (neutral, and +2) or a proton at each O, or a hydride beside each metal atom, relaxed, undid that and relaxed again, and kept any form that was over 0.04 eV lower with no O–O or metal–metal bond. A wider search can still find lower ones. A sputtered or ALD film isn't made so, and its structure may differ.", "known_errors": "Against PySCF's r²SCAN with all electrons in 11 small molecules, the gradients at In, Ga and Zn were on average 10 to 12% too small with the usual potentials, and 2 to 4% with semicore ones, which free the next s and p shells. With either they were about 4% too small at O, and 3% too large at H. In four cells of amorphous InGaZnO₄, semicore potentials raised In's by 10%, Ga's by 9% and Zn's by 4%. No value here is corrected for that. In five defects' cells with the usual potentials, a cutoff of 600 eV or four k-points moved an element's in r²SCAN by under 1% on average. No larger cell was tried, and no second code has repeated a film.", "lab_check": "Against seven measured couplings of Zn, Ga and O in crystalline oxides and hydroxides, r²SCAN's median miss was 20%, which misses our bar of 15%, LAK's 20% and HSE06's 18%. r²SCAN's were 20 to 26% too small at three Ga, 43% at the one Zn, and up to 17% too large at three O. With semicore potentials, which we tried afterwards, its median miss was 18%. We found none at In or H, or in a film.", "series": "Quadrupole couplings: added H atoms in amorphous InGaZnO₄ of low density (5.24 g/cm³)", "cell": {"name": "cell 8, site 78", "atoms_with_no_defect": "In24 Ga24 Zn24 O96", "side_Å": 13.34, "film's_density_g/cm³": 5.24}, "charge": "−1", "hydrogen_is": "a hydroxyl", "atoms_within_4_Å_of_the_defect_or_described_below,_by_their_numbers_in_this_cell,_xyz_in_Å": "H 168: 0.00 0.00 0.00; O 77: -0.06 0.90 0.42; O 113: -0.05 -1.29 -1.06; Ga 36: -1.31 2.06 -0.30; Zn 70: -0.78 -0.22 -2.38; In 19: 1.27 1.26 2.07; O 156: -2.17 1.11 -1.65; Zn 60: -1.12 -2.73 -0.47; O 96: 0.65 -0.66 2.90; In 11: 1.87 -2.02 -1.48; O 99: 2.46 -1.93 0.49; O 89: 2.91 1.19 0.74; O 78: -2.49 -0.43 2.32; O 119: 0.41 0.85 -3.42; O 102: -0.40 3.37 -1.28; O 154: -2.18 2.70 1.18; O 126: -0.53 -3.45 1.26; Ga 43: -1.12 -0.58 3.51; O 118: -3.07 -2.50 -0.13", "about_this_form": ["In r²SCAN this form's highest filled level lies over the conduction edge or within 0.3 eV of it, so in a larger cell the band may take its electrons.", "Its H is bonded as at charge +1, and metals nearby trap the two further electrons. Except in Ga-rich films with no In, such forms nearly always lie over their site's form at +1 in HSE06, even with the Fermi level at the conduction edge.", "The film doesn't go back once this defect is undone, so its changes include a lasting rearrangement."], "nuclei": [{"nucleus": "²H of atom 168", "is": "a hydroxyl's H", "neighbours_(and_how_many_O_each_metal_has)": "nearest O at 0.998 and 1.67 Å; its O has Ga at 1.85 Å (4 O), In at 2.15 Å (3 O)", "C_Q_MHz": {"r²SCAN": 0.197, "LAK": 0.195, "HSE06": 0.197}, "η": {"r²SCAN": 0.13, "LAK": 0.13, "HSE06": 0.13}}, {"nucleus": "¹⁷O of atom 77", "is": "a hydroxyl's O", "neighbours_(and_how_many_O_each_metal_has)": "Ga at 1.85 Å (4 O), In at 2.15 Å (3 O); H at 0.998 Å", "from_the_defect_Å": 1.0, "in_the_perfect_film": "Ga at 1.84 Å (4 O), Zn at 1.97 Å (3 O), In at 2.02 Å (5 O)", "moved_from_there_Å": 0.84, "in_the_perfect_film_in_r²SCAN": {"C_Q_MHz": 5.25, "η": 0.14}, "C_Q_MHz": {"r²SCAN": 6.89, "LAK": 6.56, "HSE06": 7.07}, "η": {"r²SCAN": 0.55, "LAK": 0.66, "HSE06": 0.53}}, {"nucleus": "¹¹⁵In of atom 19", "is": "a metal with a share of the trapped electrons", "neighbours": "O at 2.11, 2.15 and 2.18 Å; nearest metal Zn at 2.60 Å", "from_the_defect_Å": 2.73, "in_the_perfect_film": "O at 2.02, 2.12, 2.13, 2.16 and 2.19 Å; nearest metal In at 3.11 Å", "moved_from_there_Å": 1.86, "s_electrons_gained_in_r²SCAN": 0.21, "in_the_perfect_film_in_r²SCAN": {"C_Q_MHz": -231, "η": 0.19}, "C_Q_MHz": {"r²SCAN": 299, "LAK": 299, "HSE06": 317}, "η": {"r²SCAN": 0.91, "LAK": 0.98, "HSE06": 0.97}}], "other_atoms_within_4_Å": {"columns": "the atom (and its neighbours), its distance from the defect in Å, C_Q in MHz in the perfect film in r²SCAN, the same here in r²SCAN, LAK and HSE06, and η here in r²SCAN", "rows": ["O 113 (InZn2, was In2Zn2) 1.67 1.59 2.52 2.30 2.66 0.37", "Ga 36 (4 O) 2.46 -13.7 -12.8 -12.9 -13.3 0.70", "Zn 70 (4 O) 2.52 22.4 26.5 26.9 26.9 0.74", "O 156 (Ga2Zn) 2.94 -4.98 -4.71 -4.43 -4.95 0.62", "Zn 60 (4 O) 2.98 -13.1 -20.6 -20.7 -21.5 0.74", "O 96 (InGa2) 3.04 5.29 5.46 5.09 5.66 0.42", "In 11 (6 O) 3.13 -149 157 155 164 0.94", "O 99 (In3, was In4) 3.17 -1.13 5.29 4.84 5.60 0.59", "O 89 (In3) 3.24 4.74 5.74 5.23 6.01 0.76", "O 78 (GaZn2) 3.43 4.75 5.08 4.67 5.27 0.55", "O 119 (In2Zn) 3.55 5.74 5.84 5.35 6.10 0.55", "O 102 (InGaZn) 3.63 5.07 4.61 4.30 4.75 0.77", "O 154 (Ga2Zn2) 3.66 -2.84 -3.39 -3.26 -3.51 0.63", "O 126 (In2Zn2) 3.72 -1.53 -1.82 -1.67 -1.83 0.40", "Ga 43 (4 O) 3.73 12.7 14.6 14.4 15.1 0.27", "O 118 (InZn3) 3.96 1.35 1.21 1.03 1.29 0.42"]}, "run_times": ["r²SCAN ground state, with core levels and field gradients, in VASP, 2 runs (168 to 169 atoms): 573 to 706 s each on 16 vCPUs (AMD EPYC).", "LAK ground state, with core levels and field gradients, in VASP (169 atoms): 890 s on 16 vCPUs (AMD EPYC).", "HSE06 ground state, with core levels and field gradients, in VASP (169 atoms): 4,326 s on 16 vCPUs (AMD EPYC)."]}